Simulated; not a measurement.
{"formula": "La3AsS6", "space_group": "Cmc2_1", "property": "large polarons", "method": {"name": "r²SCAN+rVV10, by Fröhlich's model and Feynman's solution of it, from the band masses, the Born charges and the vibrations at Γ, with the response to a field in r²SCAN", "program": "dft", "known_error": "In our tests on six simple semiconductors and halides, the electrons' coupling lay within 20% of the value that follows from measurements in five (listed by Devreese, arXiv:cond-mat/0004497) and was half of it in CuCl (whose measured phonon we took from memory), and holes, edges of d or f bands and compounds of Pb, Bi or Po weren't tested."}, "notes": ["Spin–orbit coupling is left out. Where an edge is made of the levels of As, other than s levels, it can change that carrier's mass severalfold, and the other values change with the mass.", "Masses are in electron masses, at the polar phonons' energy from each band edge, and α is the Fröhlich coupling. The model leaves out short-range forces, which can trap a carrier whatever its α.", "Here k is in the reciprocal vectors of the cell that is given.", "The remaining notes are on the crystal's structure and ground state.", "The gap in r²SCAN+rVV10 is typically 20 to 30% too narrow, by our tests."], "caution": "Some of these results are doubtful; see the notes after them.", "values": {"electron_frohlich_coupling": 2.14, "electron_polaron_binding_meV": 76, "electron_polaron_mass_m_e": 2.6, "hole_frohlich_coupling": 2.05, "hole_polaron_binding_meV": 73, "hole_polaron_mass_m_e": 2.0, "mean_longitudinal_polar_phonon_meV": 35}, "structure": {"cell": {"a": 11.015, "b": 13.647, "c": 7.196}, "sites": [["La", "4a", 0, 0.103, 0], ["La", "8b", 0.1879, 0.3976, 0.0655], ["As", "4a", 0, 0.3217, 0.6349], ["S", "4a", 0, 0.2792, 0.2089], ["S", "4a", 0, 0.4722, 0.7977], ["S", "8b", 0.1586, 0.2445, 0.7728], ["S", "8b", 0.1621, 0.0202, 0.2825]], "relaxed_in": "r²SCAN+rVV10", "starting_structure": "a calculated one from the Alexandria database"}, "ground_state": {"method": "r²SCAN+rVV10", "program": "dft", "energy_above_hull_meV_per_atom": 69, "magnetic_order": "none"}, "notes_on_the_results": {"notes": ["ε∞ is 6.13 and ε₀ is 13.4, and 1/ε∞ − 1/ε₀, as a mean over directions, is 0.0887. The longitudinal polar modes that screen most lie between 26 and 45 meV.", "Electrons, at a point near k = (0, 1, 0.25): the conductivity mass is 1.7, and α uses ⟨√m⟩² = 1.5. Summed over the polar modes, α is 2.14, and with a mean phonon of 35 meV the length √(ħ/2mω) is 8.7 Å. The polaron is bound by 76.4 meV, and its mass is 2.6. At 0.27 Å⁻¹ from this edge the band is still within 0.05 eV of it, where even the heaviest fitted mass would put it 0.17 eV away. So the band is flatter along that way than the model takes it to be, or has another valley there, and these carriers' values are rough.", "Holes, at a point near k = (0, 0, 0.28): the conductivity mass is 1.2, and α uses ⟨√m⟩² = 1.3. Summed over the polar modes, α is 2.05, and with a mean phonon of 35 meV the length √(ħ/2mω) is 9.1 Å. The polaron is bound by 73.2 meV, and its mass is 2.0. With the band's anisotropy, the coupling adds to the polaron's mass, to first order, as α = 2.36 would in a round band. By direction and band, the masses run from about 0.61 to 2.5 or more, so one mass stands for them only roughly.", "Each band within 0.12 eV of an edge is calculated out to 0.4 Å⁻¹ from it, and interpolated smoothly between the calculated directions. The conductivity mass is from the carriers' mean squared speed in those bands, by Boltzmann's weights. Their kT is set to two fifths of the phonons' energy, so that a parabolic band's current would be carried at that energy.", "For the coupling and the range of masses, a band is taken as a parabola in each direction, which understates α and the polaron's mass where it flattens further out. Where it doesn't reach the phonons' energy, the parabola is fitted where it comes nearest to that, and is rough. In the coupling, a split-off band counts by its Boltzmann factor at 300 K, or is left out if it's over 0.04 eV away and flat in some direction. A polaron's mass is the conductivity mass times the factor that Feynman's whole solution gives for the ellipsoid that best fits its band."]}, "run_times": {"this_property": ["r²SCAN+rVV10 finite-difference Γ-point phonons with their ground state (20 atoms, 36 k-points): 14 s on one H100 GPU.", "r²SCAN DFPT permittivity and Born charges with their ground state (20 atoms, 36 k-points, further k-points of its own for the field's response): 2.6 min on 4 vCPUs (Intel Xeon Platinum 8488C).", "r²SCAN+rVV10 single point with band energies, 4 runs (20 atoms, 16 k-points): from 6 s (bands at 11 k-points) to 62 s (bands at 106 k-points) on 16 vCPUs, summing to 2.4 min.", "r²SCAN+rVV10 single point with band energies, 2 runs (20 atoms, 16 k-points, bands at 1 k-point): 24 s each on 4 vCPUs (Intel Xeon).", "Together these used 52 vCPU-minutes and 14 s of an H100."]}}